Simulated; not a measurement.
{"formula": "Fe2HfGe", "space_group": "Fm-3m", "property": "band gap and magnetic moments under pressure", "method": {"name": "r²SCAN, from cells of slightly less and more volume with the shape and atoms relaxed, at 0 K", "program": "dft", "known_error": "In our tests of r²SCAN on nine mostly stiff crystals without moments, the gap's dE/d ln V was on average 1.0 eV from the measured one and its dE/dP 7 meV per GPa, though a soft crystal's error per GPa can be many times that, and those tests say nothing of a magnet's slopes."}, "notes": ["The slopes leave out spin–orbit coupling, which can change them.", "The remaining notes are on the crystal's structure and ground state.", "r²SCAN puts the magnetic metals Cr, Fe and Co too low in energy beside many of their compounds, so one that has been made can seem unstable, most of all where that element is among its competing phases.", "In an intermetallic compound, boride, carbide or silicide of a transition metal, the gap in r²SCAN can be too wide as well as too narrow.", "r²SCAN can choose the wrong magnetic order, or give one to a crystal that really has none."], "caution": "Some of these results are doubtful; see the notes after them.", "values": {"gap_slope_with_pressure_meV_per_GPa": null, "gap_slope_with_log_volume_eV": null, "least_direct_gap_slope_with_log_volume_eV": 0.92, "log_moment_slope_with_log_volume": 61.6, "hydrostatic_bulk_modulus_GPa": 149}, "structure": {"cell": {"a": 5.938}, "sites": [["Fe", "8c", 0.25, 0.25, 0.25], ["Hf", "4a", 0, 0, 0], ["Ge", "4b", 0.5, 0.5, 0.5]], "relaxed_in": "r²SCAN", "starting_structure": "a calculated one from the Alexandria database"}, "ground_state": {"method": "r²SCAN", "program": "dft", "energy_above_hull_meV_per_atom": 275, "band_gap_eV": 0.54, "band_gap_with_spin_orbit_eV": 0.5, "magnetic_order": "antiferromagnetic"}, "notes_on_the_results": {"notes": ["With 0.5% less and more volume (steps of 0.005 in ln V), and the shape and atoms relaxed, in the same magnetic order, the pressure changes by +0.751 and −0.741 GPa, which is a bulk modulus of 149 GPa.", "The r²SCAN gap changes by −18.6 meV when squeezed and by +11.8 meV when stretched. Those make no single slope, as the bottom of the conduction bands moves to another k-point when squeezed. The squeezed side alone gives a dE/d ln V of 3.71 eV and the stretched side 2.35, and neither counts as a result.", "The least direct gap changes by −4.7 meV when squeezed and by +4.5 meV when stretched, so its dE/d ln V is 0.92 eV and its dE/dP is −6.2 meV per GPa.", "The integral of the spin density's size, which is 0.17 μB per atom, changes by −35.93% when squeezed and by +25.66% when stretched, so d ln m/d ln V is 61.59.", "The usual steps of 2%, with a looser tolerance on the forces, were set aside, since a cell's spin density had fallen by over half, or doubled. That may be the crystal's own response, in which case these results hold only for small changes of volume, or it may be numerical, as where a run ends in a higher electronic state.", "A slope of under 1 eV in the volume is within the method's error, so even its sign is unsure.", "The three cells that give the values were all relaxed in the DFT code. The run times, inputs and messages also cover those of the larger steps."]}, "run_times": {"this_property": ["r²SCAN relaxation in a fixed cell, 4 runs (4 atoms, 9×9×9 k-mesh, spin-polarised, 1 step): 12 to 18 s each on 4 vCPUs (AMD EPYC), summing to 61 s.", "r²SCAN single point with band energies, 3 runs (4 atoms, bands at 34 k-points): from 6 s (432 k-points) to 14 s (9×9×9 k-mesh, spin-polarised) on 4 vCPUs (AMD EPYC), summing to 33 s.", "r²SCAN relaxation in a fixed cell, 4 runs (4 atoms, 9×9×9 k-mesh, spin-polarised, 1 step): 13 to 16 s each on 4 vCPUs (Intel Xeon), summing to 60 s.", "r²SCAN single point with band energies, 2 runs (4 atoms, 9×9×9 k-mesh, bands at 34 k-points, spin-polarised): 14 to 17 s each on 4 vCPUs (Intel Xeon).", "Together these used 12 vCPU-minutes."]}}